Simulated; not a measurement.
{"formula": "Zn2InAl2", "space_group": "I4/mmm", "property": "orbital make-up of the electronic states", "method": {"name": "r²SCAN, with Löwdin's projections of the states", "program": "our DFT code", "known_error": "In our tests on 61 crystals, our DFT code and VASP agreed within 0.05 eV on a centre and 1 point on a share nine times in ten, but another choice of orbitals often changes a share by 10 to 60% of itself, and typically moves a centre by 0.1 eV, or by 0.3 for an early metal's d and 0.7 for a metal's p."}, "notes": ["Our DFT code projects the states on free atoms' orbitals, made orthogonal by Löwdin's method, and our own script averages over energy, so counts and shares are approximate.", "A shell's centre is the mean energy of the middle 80% of its filled states, over all its element's atoms, and its marks are the means around their 10% and 90% points. Its count includes its share of the bonds, so a formally empty shell has one too.", "In our tests against measurement (in arXiv:1505.05245 and arXiv:2007.11150), r²SCAN put the d states of Zn and Cd 1.6 to 3.2 eV too high.", "Energies are from the Fermi level, and states are counted down to −17 eV. A shell may have gaps between its marks, so its centre is a mean and needn't be a level. Weight in a distant band can pull a mark far out, and the centre too.", "Densities of states are of both spins, and are converged to about 5%, except beside narrow peaks and in dips. Those at the Fermi level are averaged over about 0.1 eV, so beside a steep edge they take in its tail.", "The rest of the states lies in shells that aren't named, such as most elements' outer s, or in no orbital, as between the atoms. Most metals' empty p shells aren't projected on, so their neighbours' counts and shares take in part of that weight.", "These states are calculated without spin–orbit coupling, which would split In 5p."], "structure": {"cell": {"a": 3.978, "c": 11.558}, "sites": [["Zn", "4e", 0, 0, 0.3953], ["In", "2a", 0, 0, 0], ["Al", "4d", 0, 0.5, 0.25]], "relaxed_in": "r²SCAN", "starting_structure": "a calculated one from the Open Quantum Materials Database"}, "values": {"filled_shells": {"Zn 3d": {"electrons_per_atom": 9.9, "centre_eV": -7.84, "lower_mark_eV": -8.2, "upper_mark_eV": -7.5}, "In 5s": {"electrons_per_atom": 1.5, "centre_eV": -4.57, "lower_mark_eV": -8.4, "upper_mark_eV": -1.2}, "In 5p": {"electrons_per_atom": 2.1, "centre_eV": -3.47, "lower_mark_eV": -8.1, "upper_mark_eV": -0.7}, "Al 3p": {"electrons_per_atom": 2.5, "centre_eV": -3.87, "lower_mark_eV": -8.3, "upper_mark_eV": -0.7}}, "states_at_the_fermi_level_per_eV_per_atom": 0.23, "mean_states_per_eV_per_atom_in_ranges_from_the_fermi_level": {"−1.5 to 0 eV": 0.36, "−0.3 to 0 eV": 0.26, "0 to 0.3 eV": 0.23, "0 to 1.5 eV": 0.32}, "shares_at_the_fermi_level_percent": {"Al 3p": 44, "In 5p": 18, "In 5s": 9, "Zn 3d": 2, "the rest": 27}, "states_at_the_fermi_level_per_eV_per_atom_of_its_element": {"Zn 3d": 0.009, "In 5s": 0.11, "In 5p": 0.21, "Al 3p": 0.25}}, "ground_state": {"method": "r²SCAN", "program": "our DFT code", "energy_above_hull_meV_per_atom": 77, "magnetic_order": "none"}, "notes_on_the_results": {"notes": ["Within 1.5 eV of the Fermi level the density of states, per eV and atom and averaged over about 0.1 eV, is highest (0.41) at −0.75 eV. Within 1.5 eV of the Fermi level it is lowest (0.23) at the Fermi level."]}, "run_times": {"this_property": ["Our DFT code, r²SCAN single point with density of states (5 atoms, 10×10×10 k-mesh, 18×18×18 k-mesh for the density of states): 11 s on 16 vCPUs (AMD EPYC)."]}}